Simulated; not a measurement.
{"material": "amorphous Hf₈₈Y₁₂ oxide", "family": "amorphous high-κ oxides", "design": {"base": "Hf", "second": "Y", "second_percent": 12, "third": null, "third_percent": 0, "fourth": null, "fourth_percent": 0, "nitrogen": 0}, "nominal_atomic_percent": {"Hf": 29.93, "O": 65.99, "Y": 4.08}, "method": "The learned potential PET-MAD-S 1.6 cooled 6 melts of about 100 atoms (starting temperature 4300 to 4500 K) at 95 to 280 K/ps, with its pressure corrected to DFT's, to 45% of their starting temperature, and then to 300 K in a few ps. r²SCAN+rVV10 then relaxed each glass's atoms and volume at 0 K. Springs kept the hot anions from pairing. So fast a quench leaves more disorder than a real glass has, and the composition may really crystallise or unmix. VASP then calculated the cells in r²SCAN+rVV10 at one k-point, without spin. A learned potential proposes how the ions follow a strain or a field, and directions in which it slides are pinned. That can leave one cell's modulus a fifth too high. The moduli are Voigt's averages, an upper bound. Neighbours are counted within 1.32 times the cation's usual distance to its three nearest anions, and their means are over the cations. The mean bond length averages each kind of bond's median. The formation energy is from the elements' crystals and molecules, with no correction. The electrons' responses are plain r²SCAN's. The spectrum is of independent electrons on a finer mesh, with the empty bands raised by HSE06's shift. Tauc's line is fitted where α is 30,000 to 200,000 per cm, and no gap is given where it ends well below the cells' lowest transitions. The index is at 633 nm, from ε∞ in a finite field, with that spectrum's dispersion.", "check_against_measurements": {"summary": "Against measurements on dense films and bulk glasses of oxides and oxynitrides, this method's mean error, and its root-mean-square error in a change, were: density 1% low and 5% (45 cases); Young's modulus 18% low and 21% (29 cases); index 1% high and 3% (34 cases); dielectric constant κ 3% low and 37% (76 cases); Tauc gap 13% low and 23% (31 cases, and 1 with no value). Over amorphous materials of all sorts, they were 1% high and 2% for 50 bond lengths, and 1% high and 13% for 53 coordination numbers. No formation energy or thermal conductivity was compared.", "properties": {"density": {"bar": "met", "least_change_taken_as_resolved": "12%"}, "Young's modulus": {"bar": "missed, with an error in a change of 21% (23% among films), against a bar of 11% and 64% for predicting no change", "least_change_taken_as_resolved": "26%"}, "refractive index": {"bar": "missed, with an error in a change of 4.1% among films, against a bar of 3.5% and 19% for predicting no change", "least_change_taken_as_resolved": "7%"}, "dielectric constant κ": {"bar": "missed, with an error in a change of 37% (45% among films), against a bar of 15% and 90% for predicting no change", "least_change_taken_as_resolved": "57%"}, "Tauc gap": {"bar": "missed, with an error in a change of 23%, against a bar of 9% and 39% for predicting no change", "least_change_taken_as_resolved": "26%"}, "mean bond length": {"bar": "missed, with an error in a change of 2.7% among films, against a bar of 2% and 22% for predicting no change", "least_change_taken_as_resolved": "4%"}, "mean coordination number": {"bar": "missed, with an error in a change of 13% (15% among films), against a bar of 10% and 69% for predicting no change", "least_change_taken_as_resolved": "17%"}}}, "density_g_per_cm3": {"mean": 8.997, "standard_error": 0.104, "cells": 6}, "youngs_modulus_gpa": {"mean": 146.78, "standard_error": 7.182, "cells": 6}, "refractive_index": {"mean": 2.082, "standard_error": 0.018, "cells": 4}, "static_dielectric_constant": {"mean": 19.588, "standard_error": 1.49, "cells": 4}, "tauc_gap_ev": {"mean": 5.467, "standard_error": 0.065, "cells": 4}, "mean_coordination": {"mean": 6.451, "standard_error": 0.071, "cells": 6}, "mean_bond_length_angstrom": {"mean": 2.129, "standard_error": 0.003, "cells": 6}, "formation_energy_ev_per_atom": {"mean": -3.749, "standard_error": 0.006, "cells": 6}, "neighbours": {"Hf": {"O": {"number": 6.383, "median_distance_angstrom": 2.103}}, "O": {"Hf": {"number": 2.902, "median_distance_angstrom": 2.103}, "Y": {"number": 0.422, "median_distance_angstrom": 2.312}}, "Y": {"O": {"number": 6.958, "median_distance_angstrom": 2.312}}}, "spectrum": {"note": "Near and below the gap it includes the defect states that so fast a quench leaves.", "photon_energy_ev": [4.5, 5.0, 5.5, 6.0, 6.5, 7.0, 7.5, 8.0, 8.5], "epsilon_2": [0.0, 0.0, 0.043, 0.392, 1.322, 2.777, 4.17, 5.18, 5.469]}, "notes_on_the_results": {"remarks": ["1 of the 6 melts showed Bragg peaks at first, and ended amorphous only when cooled again, faster.", "HSE06's highest filled and lowest empty levels at Γ, which may be a defect's, lie 5.31, 5.05, 5.28, 5.68 eV apart in the cells. It puts the six levels on each side of the gap 1.10 eV further apart, on average, than r²SCAN does.", "Tauc's line is fitted to the cells' mean r²SCAN spectrum of independent electrons, raised by that much, where α is 30,000 to 200,000 cm⁻¹. α first reaches 10,000 cm⁻¹ at 5.65 eV and 100,000 cm⁻¹ at 6.30 eV.", "The cells' own indices are 2.082, 2.073, 2.129, 2.042, and those cells' mean density is 9.005 g/cm³."]}, "run_times": ["melt and quench on the learned potential PET-MAD-S 1.6, 6 runs (100 atoms): 3,780 to 5,684 s each on 4 vCPUs (Intel Xeon).", "r²SCAN+rVV10 relaxation in VASP, 6 runs (100 atoms): 290 to 1,684 s each on 16 vCPUs (AMD EPYC, Intel Xeon).", "r²SCAN response to a field in VASP, 4 runs (100 atoms): 1,002 to 2,289 s each on 16 vCPUs (AMD EPYC, Intel Xeon).", "r²SCAN+rVV10 force constants in VASP, 4 runs (100 atoms): 783 to 890 s each on 16 vCPUs (AMD EPYC, Intel Xeon).", "r²SCAN+rVV10 elastic constants in VASP, 6 runs (100 atoms): 756 to 1,644 s each on 16 vCPUs (AMD EPYC, Intel Xeon).", "HSE06 levels in VASP, 4 runs (100 atoms): 243 to 394 s each on 16 vCPUs (AMD EPYC, Intel Xeon).", "r²SCAN optical spectrum in VASP, 4 runs (100 atoms): 603 to 820 s each on 16 vCPUs (AMD EPYC, Intel Xeon)."]}